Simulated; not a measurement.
{"formula": "Mn8O13F3", "space_group": "P1", "property": "electric field gradients and quadrupole couplings", "method": {"name": "r²SCAN+U (U = 1.7 eV on Mn)", "program": "dft", "known_error": "In our tests on 74 crystals, none a known magnet or with a U, 83 quadrupole couplings lay typically 10% from the measured ones, but small ones can be far off, and in four salts with nearly degenerate d orbitals Fe's Mössbauer splittings were mostly 1.6 to 3 times too large."}, "notes": ["The gradients are for atoms at rest. Vzz is the tensor's principal value of largest size. A coupling is the size of eQVzz/h, for the isotope's tabulated quadrupole moment Q (Stone, IAEA, INDC(NDS)-0833, 2021). A site's number counts its element's sites in the structure's order.", "The gradients are those of the magnetic state, whose order, uneven filling of the orbitals or slight distortion can give a site a gradient or an asymmetry that the structure's symmetry forbids. Where it makes a site's atoms differ, the largest is given. An NQR line leaves out the hyperfine field of that order, which would split it.", "The remaining notes are on the crystal's structure and ground state.", "r²SCAN+U can choose the wrong magnetic order, or give one to a crystal that really has none."], "caution": "Some of these results are doubtful; see the notes after them.", "structure": {"cell": {"a": 4.445, "b": 5.448, "c": 9.757, "alpha": 88.75, "beta": 88.34, "gamma": 87.21}, "sites": [["Mn", "1a", 0, 0, 0], ["Mn", "1a", -0.0013, 0.7109, 0.7531], ["Mn", "1a", 0.0127, 0.0106, 0.4907], ["Mn", "1a", 0.0455, 0.7318, 0.2469], ["Mn", "1a", 0.51, 0.2074, 0.2454], ["Mn", "1a", 0.5123, 0.5128, 0.5041], ["Mn", "1a", 0.5287, 0.534, 0.0032], ["Mn", "1a", 0.539, 0.2224, 0.7467], ["O", "1a", 0.2363, 0.7495, 0.9079], ["O", "1a", 0.2454, 0.97, 0.1532], ["O", "1a", 0.2661, 0.7579, 0.4127], ["O", "1a", 0.2885, 0.4851, 0.1651], ["O", "1a", 0.288, 0.4755, 0.6641], ["O", "1a", 0.2946, 0.2554, 0.4163], ["O", "1a", 0.7473, 0.2469, 0.0812], ["O", "1a", 0.7524, 0.4889, 0.8356], ["O", "1a", 0.7631, 0.256, 0.5792], ["O", "1a", 0.7783, 0.976, 0.8346], ["O", "1a", 0.7845, 0.7548, 0.5838], ["O", "1a", 0.7994, 0.7621, 0.0946], ["O", "1a", 0.8039, 0.9862, 0.3348], ["F", "1a", 0.2402, 0.9754, 0.6584], ["F", "1a", 0.2658, 0.2353, 0.9093], ["F", "1a", 0.7684, 0.5002, 0.3389]], "relaxed_in": "r²SCAN+U (U = 1.7 eV on Mn)", "starting_structure": "a calculated one from the Materials Project"}, "values": {"sites": {"Mn1": {"Vzz_1e21_V_per_m2": 3.43, "asymmetry": 0.87, "Vzz_axis": "along its bonds to F and O", "isotope": "55Mn", "quadrupole_coupling_size_MHz": 27.4, "highest_NQR_line_MHz": 7.4}, "Mn2": {"Vzz_1e21_V_per_m2": -2.46, "asymmetry": 0.69, "Vzz_axis": "towards a neighbouring O", "isotope": "55Mn", "quadrupole_coupling_size_MHz": 19.7, "highest_NQR_line_MHz": 5.47}, "Mn3": {"Vzz_1e21_V_per_m2": -2.27, "asymmetry": 0.94, "Vzz_axis": "towards a neighbouring O", "isotope": "55Mn", "quadrupole_coupling_size_MHz": 18.1, "highest_NQR_line_MHz": 4.84}, "Mn4": {"Vzz_1e21_V_per_m2": 3.82, "asymmetry": 0.58, "Vzz_axis": "along its bonds to F and O", "isotope": "55Mn", "quadrupole_coupling_size_MHz": 30.5, "highest_NQR_line_MHz": 8.65}, "Mn5": {"Vzz_1e21_V_per_m2": 1.4, "asymmetry": 0.92, "Vzz_axis": "at 37° to its shortest bond (to O)", "isotope": "55Mn", "quadrupole_coupling_size_MHz": 11.2, "highest_NQR_line_MHz": 2.99}, "Mn6": {"Vzz_1e21_V_per_m2": 2.94, "asymmetry": 0.94, "Vzz_axis": "at 19° to its shortest bond (to O)", "isotope": "55Mn", "quadrupole_coupling_size_MHz": 23.5, "highest_NQR_line_MHz": 6.28}, "Mn7": {"Vzz_1e21_V_per_m2": 1.91, "asymmetry": 0.87, "Vzz_axis": "towards a neighbouring O", "isotope": "55Mn", "quadrupole_coupling_size_MHz": 15.2, "highest_NQR_line_MHz": 4.11}, "Mn8": {"Vzz_1e21_V_per_m2": -2.36, "asymmetry": 0.79, "Vzz_axis": "at 90° to its shortest bond (to O)", "isotope": "55Mn", "quadrupole_coupling_size_MHz": 18.8, "highest_NQR_line_MHz": 5.15}, "O1": {"Vzz_1e21_V_per_m2": -10.2, "asymmetry": 0.24, "isotope": "17O", "quadrupole_coupling_size_MHz": 6.3, "highest_NQR_line_MHz": 1.87}, "O2": {"Vzz_1e21_V_per_m2": -12.4, "asymmetry": 0.21, "isotope": "17O", "quadrupole_coupling_size_MHz": 7.68, "highest_NQR_line_MHz": 2.28}, "O3": {"Vzz_1e21_V_per_m2": -10.3, "asymmetry": 0.39, "isotope": "17O", "quadrupole_coupling_size_MHz": 6.39, "highest_NQR_line_MHz": 1.87}, "O4": {"Vzz_1e21_V_per_m2": -9.09, "asymmetry": 0.54, "isotope": "17O", "quadrupole_coupling_size_MHz": 5.62, "highest_NQR_line_MHz": 1.6}, "O5": {"Vzz_1e21_V_per_m2": -11.4, "asymmetry": 0.43, "isotope": "17O", "quadrupole_coupling_size_MHz": 7.06, "highest_NQR_line_MHz": 2.05}, "O6": {"Vzz_1e21_V_per_m2": -12.9, "asymmetry": 0.42, "isotope": "17O", "quadrupole_coupling_size_MHz": 7.99, "highest_NQR_line_MHz": 2.32}, "O7": {"Vzz_1e21_V_per_m2": -9.24, "asymmetry": 0.53, "isotope": "17O", "quadrupole_coupling_size_MHz": 5.72, "highest_NQR_line_MHz": 1.64}, "O8": {"Vzz_1e21_V_per_m2": -12.1, "asymmetry": 0.68, "isotope": "17O", "quadrupole_coupling_size_MHz": 7.51, "highest_NQR_line_MHz": 2.09}, "O9": {"Vzz_1e21_V_per_m2": -10.5, "asymmetry": 0.42, "isotope": "17O", "quadrupole_coupling_size_MHz": 6.5, "highest_NQR_line_MHz": 1.89}, "O10": {"Vzz_1e21_V_per_m2": -10.7, "asymmetry": 0.24, "isotope": "17O", "quadrupole_coupling_size_MHz": 6.61, "highest_NQR_line_MHz": 1.96}, "O11": {"Vzz_1e21_V_per_m2": -12.7, "asymmetry": 0.24, "isotope": "17O", "quadrupole_coupling_size_MHz": 7.83, "highest_NQR_line_MHz": 2.32}, "O12": {"Vzz_1e21_V_per_m2": -12.4, "asymmetry": 0.14, "isotope": "17O", "quadrupole_coupling_size_MHz": 7.67, "highest_NQR_line_MHz": 2.29}, "O13": {"Vzz_1e21_V_per_m2": -11.2, "asymmetry": 0.38, "isotope": "17O", "quadrupole_coupling_size_MHz": 6.95, "highest_NQR_line_MHz": 2.03}, "F1": {"Vzz_1e21_V_per_m2": -10.3, "asymmetry": 0.33}, "F2": {"Vzz_1e21_V_per_m2": 10.7, "asymmetry": 0.76}, "F3": {"Vzz_1e21_V_per_m2": 10.8, "asymmetry": 0.87}}}, "ground_state": {"method": "r²SCAN+U", "program": "dft", "energy_above_hull_meV_per_atom": 62, "magnetic_order": "ferromagnetic", "kind_of_order_is_decided_in_this_method": false}, "notes_on_the_results": {"notes": ["By Löwdin's projections, Mn1's d orbitals hold 4.93 electrons, and dxy + dx²−y² − (dxz + dyz)/2 − dz² is +0.03, with z along the axis of Vzz; Mn4's d orbitals hold 4.94 electrons, and dxy + dx²−y² − (dxz + dyz)/2 − dz² is +0.02, with z along the axis of Vzz; Mn6's d orbitals hold 4.92 electrons, and dxy + dx²−y² − (dxz + dyz)/2 − dz² is +0.07, with z along the axis of Vzz. These counts move charge from anions to cations, so they compare only between sites with like neighbours, and to about 0.03 electron. A positive imbalance makes Vzz more positive, but uneven p orbitals, which aren't counted, often outweigh it.", "At O1, O2, O3, O4, O5, O6, O7, O8, O9, O10, O11, O12, O13, F1, F2 and F3, a coarser mesh of k-points may change the gradient by up to a quarter, or by 0.04 × 10²¹ V/m² where it is small.", "Where the asymmetry is near 1, Vzz's sign and axis say little.", "The remaining notes are on the crystal's structure and ground state.", "The magnetic order is undecided, since the lowest states are too close to rank with confidence.", "The electrons with a U may settle in several states, and this is the lowest that a search found in this cell.", "The crystal comes out as a metal with its U, which suits insulators: a U favours moments, and an order of charges or orbitals that would open a gap can be missed."]}, "run_times": {"this_property": ["r²SCAN+U single point with electric field gradients, 2 runs (24 atoms, spin-polarised): 8.0 min (392 k-points) and 27 min (840 k-points) on 16 vCPUs (Intel Xeon).", "r²SCAN+U single point (24 atoms, 392 k-points, spin-polarised): 12 min on 16 vCPUs (Intel Xeon).", "Together these used 13 vCPU-hours."]}}